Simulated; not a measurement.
{"formula": "La3AlC", "space_group": "Pm-3m", "property": "plasma frequency and Fermi velocity", "method": {"name": "r²SCAN", "program": "The DFT code and BoltzTraP2 26.3.1", "known_error": "In our tests on 28 metals, its plasma frequencies missed the measured ones by 13% in the median and were mostly too high, most of all in the magnets Fe and FeSn, at 1.7 and 2.6 times the measured."}, "notes": ["BoltzTraP2 interpolated the bands from 891 irreducible k-points. The sums over the Fermi surface are at 300 K, without spin–orbit coupling. The plasma frequency is Drude's, unscreened. All electrons are taken to have one mean free path λ, which isn't calculated. Correlations that make electrons heavier are left out."], "values": {"plasma_frequency_eV": 2.23, "rms_fermi_velocity_1e5_m_per_s": 3.03, "resistivity_times_mean_free_path_1e-16_ohm_m2": 32.5}, "structure": {"cell": {"a": 5.219}, "sites": [["La", "3c", 0, 0.5, 0.5], ["Al", "1a", 0, 0, 0], ["C", "1b", 0.5, 0.5, 0.5]], "relaxed_in": "r²SCAN", "starting_structure": "a calculated one from the Materials Project"}, "ground_state": {"method": "r²SCAN", "program": "dft", "energy_above_hull_meV_per_atom": 37, "magnetic_order": "none"}, "run_times": {"this_property": ["r²SCAN single point with band energies, 3 runs (5 atoms, 500 k-points): from 3 s (bands at 28 k-points) to 6 s (bands at 146 k-points) on 4 vCPUs (AMD EPYC), summing to 14 s.", "r²SCAN single point with band energies, 6 runs (5 atoms, 500 k-points): from 3 s (bands at 320 k-points) to 18 s (bands at 891 k-points) on 16 vCPUs, summing to 46 s.", "BoltzTraP2, band interpolation and Boltzmann transport, 5 runs (5 atoms): from 2 s (7 bands, 70 irreducible k-points) to 9 s (7 bands, 891 irreducible k-points) on 4 vCPUs (AMD EPYC), summing to 21 s.", "Together these used 15 vCPU-minutes."]}}